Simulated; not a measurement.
{"material": "amorphous SiO₂/largely crystalline HfO₂ with an oxide layer of 50% Al and 50% Y", "family": "dipole layers between amorphous silica and largely crystalline hafnia", "design": {"dopant": "Y", "codopant": "Al", "share": 50}, "added_cations_1e14_per_cm2": {"Al": 3.63, "Y": 3.63}, "method": "Learned potentials made this structure. NEP89 quenched the two films, and PET-MAD relaxed them, and then, with every mass set to 25 u, melted the middle of the stack at 5000 K, held it at 3200 K for 4.5 ps, cooled it to 1400 K in 9 ps and then to 100 K, and relaxed it. r²SCAN at 500 eV (PAW, Γ point, dipole correction) then relaxed it for up to 12 steps, towards 0.12 eV/Å. Atoms tagged 0 stayed where the potentials put them, and those tagged 2 moved as one body. The undoped stacks' and crystalline oxides' values were calculated beforehand in the DFT code, with the same PAW files. A threshold shift is the vacuum step of a blank, which is the same stack with a layer of HfO₂, less this stack's.", "check_against_measurements": "This method missed its check: for six elements, differences between mean shifts were 0.32 V off, where 0.25 was allowed and predicting no change gives 0.44. That supports a large change's direction, and not its size. The other quantities are unchecked. Measured with Al alone, in other stacks: +40 mV for each 10¹⁴/cm² (Suarez-Segovia et al., IEEE Electron Device Letters), and +0.12 V for 0.56 nm of its oxide (Zheng et al., IEEE Transactions on Electron Devices, 2022). Measured with Y alone, in other stacks: −0.14 V for 0.1 nm of its oxide, and −0.22 V for 0.7 nm (Zheng et al., IEEE Transactions on Electron Devices, 2022).", "limits": "There is no silicon channel, gate metal or fixed charge, and the layer was put at the interface by hand. The potentials have no explicit long-range electrostatics. PET-MAD's energies favour large dipoles more than r²SCAN's do, so it probably exaggerates differences between layers. The slab's free faces can set its gap. The melt's height is fixed by an assumed volume for each oxide, which the added thickness mostly repeats.", "note": "This is one small glass. Its step scatters from glass to glass by 0.6 to 1.2 V, depending on the layer, so only the mean of many is a prediction. A state's shares are as the DFT code divides it among the atoms, and another division would give other shares.", "zero_of_the_shifts": "The blank only adds HfO₂ to HfO₂, which should shift nothing, yet its vacuum step lies 0.26 ± 0.05 V from that of the stack with no layer, for an unknown cause. So the zero of these shifts is unsure by about that much, and those from the blank were mostly more negative than the measured ones. This layer's mean shift is negative from the blank and positive from the stack with no layer, so the calculation doesn't show which way it moves a threshold.", "threshold_shift_of_all_cells_V": {"mean": -0.181, "standard_error": 0.07, "cells": 128, "mean_from_the_stack_with_no_layer": 0.084}, "r2SCAN": {"vacuum_step_hafnia_less_silica_eV": -1.688, "slab_gap_eV": 3.966, "highest_filled_state_shares": {"Si": 0.0, "O": 0.94, "Hf": 0.06, "Y": 0.0, "Al": 0.0}, "lowest_empty_state_shares": {"Si": 0.0, "O": 0.4, "Hf": 0.6, "Y": 0.0, "Al": 0.0}, "threshold_shift_V": -0.006, "largest_force_left_eV_per_angstrom": 0.06, "dopants": {"Al": {"effective_coordination_number": 4.14, "oxygen_bond_angstrom": 1.802, "share_of_its_oxygens_on_Si": 0.47, "share_of_its_oxygens_on_Hf": 0.53}, "Y": {"effective_coordination_number": 4.82, "oxygen_bond_angstrom": 2.237, "share_of_its_oxygens_on_Si": 0.53, "share_of_its_oxygens_on_Hf": 0.41}}, "Si_O_Si_bridges": 40, "oxygens_on_one_Si": 16, "O_O_bonds": 0}, "structure_from_the_learned_potentials": {"cell_angstrom": [10.5, 10.5, 29.0], "elements": "Si O O O O O Si O O O O O Si Si O Si O O O Si O O O Si O Si Si Si O O Si Si O Si Si Si O O O Si Si O Si O O Si O O O O O Si O Si O O O O Si O Si O Si O O O O O O O O O O O O O O O Hf Hf O O O O O Hf Hf Hf Hf O O O O O O O Hf O Hf Hf O Hf O Hf Hf O O O O O Hf O O O O O O Hf O O O Hf O O Hf Hf O Hf O O Hf O Hf Hf O Hf O O O O O O Hf Hf O Y Y O Y O O O O Al O O Y O Al O Al O O Al", "tags": "11011111001111111000010010000111011000100000100000101010101000101110011111122212122121211121221121222221222111211212211212111112221221221112221111111111111111111111", "positions_angstrom": [[9.75, 0.507, 13.117], [8.418, 1.477, 13.098], [5.498, 1.942, 7.814], [10.274, 0.088, 14.593], [4.331, 3.87, 11.922], [3.541, 8.096, 9.842], [2.516, 6.898, 9.414], [10.033, 1.708, 16.616], [8.62, 5.064, 6.715], [3.021, 6.167, 8.021], [3.518, 1.26, 12.36], [7.49, 3.583, 11.421], [4.955, 8.232, 10.623], [7.212, 2.437, 12.662], [1.138, 5.913, 13.381], [4.123, 8.901, 14.856], [2.341, 5.885, 10.601], [2.45, 4.68, 5.812], [6.457, 4.384, 8.044], [3.416, 8.642, 6.276], [3.221, 0.674, 7.454], [8.289, 5.423, 9.336], [1.993, 8.897, 7.072], [6.089, 3.212, 6.992], [8.503, 5.937, 11.811], [8.752, 9.887, 7.337], [2.376, 6.126, 6.506], [6.188, 8.374, 7.827], [5.011, 3.895, 5.989], [3.902, 1.866, 9.95], [0.449, 2.634, 11.326], [4.818, 0.324, 12.553], [9.232, 0.253, 6.037], [8.628, 4.702, 10.775], [0.443, 0.533, 15.989], [0.744, 7.982, 7.598], [3.233, 3.182, 7.807], [9.786, 8.64, 7.509], [1.059, 7.595, 9.13], [7.53, 5.58, 7.831], [8.826, 3.444, 6.616], [0.48, 1.343, 7.655], [0.002, 1.269, 6.095], [3.533, 9.895, 5.245], [10.495, 7.135, 15.203], [3.462, 3.5, 6.208], [7.404, 2.807, 6.144], [4.726, 8.61, 7.209], [8.807, 0.345, 8.656], [3.287, 2.171, 5.301], [5.137, 6.901, 11.562], [3.953, 1.818, 8.356], [0.317, 1.644, 12.591], [2.821, 0.724, 5.848], [1.973, 3.132, 11.298], [9.991, 2.781, 5.688], [6.815, 3.491, 13.857], [9.069, 2.975, 8.158], [0.955, 5.794, 14.981], [6.768, 6.92, 7.408], [9.789, 1.638, 8.715], [0.836, 6.633, 6.668], [3.509, 2.584, 11.389], [7.237, 9.408, 7.163], [4.962, 9.591, 11.517], [10.488, 1.676, 10.124], [3.107, 0.291, 18.152], [3.229, 7.18, 5.595], [1.272, 0.677, 5.334], [10.038, 3.968, 11.069], [6.042, 1.377, 12.328], [6.095, 8.41, 9.453], [1.657, 3.553, 17.569], [9.014, 5.48, 20.075], [8.232, 8.432, 16.21], [9.995, 5.419, 23.706], [1.938, 5.425, 23.745], [7.506, 3.677, 21.937], [7.373, 2.029, 18.614], [0.79, 0.17, 23.325], [0.823, 9.085, 19.451], [10.033, 3.669, 21.748], [1.94, 8.919, 23.745], [9.202, 7.039, 17.996], [4.74, 5.431, 23.686], [10.07, 0.204, 19.641], [3.371, 8.924, 22.21], [0.008, 3.546, 19.741], [2.5, 5.426, 18.141], [3.447, 8.872, 20.006], [4.742, 1.93, 23.688], [3.736, 7.146, 17.89], [10.032, 7.171, 21.749], [4.781, 7.176, 21.728], [8.866, 2.122, 20.103], [1.13, 5.322, 19.674], [8.623, 5.427, 22.233], [6.154, 1.692, 20.166], [8.623, 1.927, 22.232], [0.791, 7.172, 23.327], [7.508, 7.179, 21.937], [6.031, 0.179, 23.32], [4.74, 8.928, 23.684], [2.372, 8.897, 18.01], [0.792, 3.671, 23.327], [2.252, 0.171, 21.927], [4.78, 3.674, 21.732], [4.427, 2.56, 15.536], [0.412, 9.592, 16.885], [3.829, 5.424, 19.954], [6.033, 3.678, 23.32], [6.94, 5.754, 16.363], [3.096, 9.089, 16.064], [7.18, 5.429, 23.75], [3.508, 2.071, 20.133], [2.255, 3.674, 21.93], [9.996, 8.927, 23.704], [4.618, 0.366, 19.574], [4.128, 4.116, 17.747], [1.942, 1.92, 23.744], [6.618, 6.737, 18.935], [6.033, 7.179, 23.317], [6.774, 4.014, 19.291], [1.17, 7.132, 17.853], [4.859, 7.336, 19.582], [7.852, 5.243, 18.166], [0.793, 1.749, 19.509], [3.372, 1.924, 22.213], [7.183, 1.93, 23.755], [7.505, 0.18, 21.938], [4.878, 3.48, 19.617], [7.18, 8.93, 23.75], [3.371, 5.426, 22.212], [3.274, 2.111, 17.061], [2.252, 7.174, 21.925], [8.623, 8.93, 22.231], [8.913, 8.793, 20.136], [9.526, 3.952, 18.023], [0.132, 4.5, 15.434], [4.779, 0.177, 21.731], [10.0, 1.921, 23.701], [10.031, 0.167, 21.746], [10.393, 7.098, 19.646], [5.882, 3.832, 15.642], [5.696, 9.222, 19.04], [9.536, 7.475, 13.074], [7.631, 8.729, 18.376], [5.188, 1.744, 18.04], [6.454, 5.554, 12.705], [1.914, 1.185, 15.901], [7.255, 3.239, 16.945], [9.548, 9.553, 12.449], [4.738, 10.142, 14.045], [7.042, 7.322, 15.508], [3.501, 7.643, 13.98], [7.528, 7.069, 13.865], [3.151, 5.721, 12.45], [2.418, 5.812, 15.83], [9.983, 8.002, 16.631], [4.917, 5.373, 14.52], [3.985, 6.581, 15.391], [8.417, 0.288, 18.384], [5.323, 7.928, 15.6], [0.08, 3.345, 16.712]]}, "structure_after_r2SCAN": {"cell_angstrom": [10.5, 10.5, 29.0], "elements": "Si O O O O O Si O O O O O Si Si O Si O O O Si O O O Si O Si Si Si O O Si Si O Si Si Si O O O Si Si O Si O O Si O O O O O Si O Si O O O O Si O Si O Si O O O O O O O O O O O O O O O Hf Hf O O O O O Hf Hf Hf Hf O O O O O O O Hf O Hf Hf O Hf O Hf Hf O O O O O Hf O O O O O O Hf O O O Hf O O Hf Hf O Hf O O Hf O Hf Hf O Hf O O O O O O Hf Hf O Y Y O Y O O O O Al O O Y O Al O Al O O Al", "tags": "11011111001111111000010010000111011000100000100000101010101000101110011111122212122121211121221121222221222111211212211212111112221221221112221111111111111111111111", "positions_angstrom": [[9.733, 0.828, 13.152], [8.404, 1.77, 12.99], [5.498, 1.942, 7.814], [10.109, 0.626, 14.698], [4.307, 3.947, 11.851], [3.514, 8.162, 9.82], [2.523, 6.928, 9.402], [9.932, 2.233, 16.768], [8.62, 5.064, 6.715], [3.021, 6.167, 8.021], [3.518, 1.374, 12.36], [7.495, 3.822, 11.356], [4.917, 8.356, 10.606], [7.169, 2.675, 12.557], [1.205, 6.247, 13.432], [4.132, 9.299, 14.927], [2.358, 5.924, 10.594], [2.45, 4.68, 5.812], [6.457, 4.384, 8.044], [3.416, 8.642, 6.276], [3.221, 0.674, 7.454], [8.302, 5.538, 9.307], [1.993, 8.897, 7.072], [6.089, 3.212, 6.992], [8.599, 6.14, 11.779], [8.752, 9.887, 7.337], [2.376, 6.126, 6.506], [6.188, 8.374, 7.827], [5.011, 3.895, 5.989], [3.93, 1.861, 9.945], [0.452, 2.764, 11.26], [4.862, 0.487, 12.504], [9.232, 0.253, 6.037], [8.682, 4.883, 10.753], [0.331, 1.108, 16.046], [0.744, 7.982, 7.598], [3.233, 3.182, 7.807], [9.786, 8.64, 7.509], [1.056, 7.603, 9.128], [7.53, 5.58, 7.831], [8.826, 3.444, 6.616], [0.48, 1.343, 7.655], [0.002, 1.269, 6.095], [3.533, 9.895, 5.245], [10.505, 7.596, 15.202], [3.462, 3.5, 6.208], [7.404, 2.807, 6.144], [4.726, 8.61, 7.209], [8.807, 0.345, 8.656], [3.287, 2.171, 5.301], [5.086, 7.047, 11.574], [3.953, 1.818, 8.356], [0.348, 1.896, 12.606], [2.821, 0.724, 5.848], [1.985, 3.19, 11.136], [9.991, 2.781, 5.688], [6.738, 3.73, 13.743], [9.069, 2.975, 8.158], [0.964, 6.243, 15.028], [6.768, 6.92, 7.408], [9.789, 1.638, 8.715], [0.836, 6.633, 6.668], [3.506, 2.65, 11.332], [7.237, 9.408, 7.163], [4.953, 9.734, 11.476], [10.42, 1.729, 10.154], [2.876, 0.93, 18.234], [3.229, 7.18, 5.595], [1.272, 0.677, 5.334], [10.076, 4.113, 10.995], [6.046, 1.57, 12.195], [6.084, 8.462, 9.453], [1.375, 4.176, 17.773], [8.773, 6.146, 20.16], [8.17, 8.812, 16.174], [9.781, 6.1, 23.771], [1.724, 6.106, 23.81], [7.292, 4.358, 22.002], [7.173, 2.599, 18.608], [0.576, 0.851, 23.391], [0.642, 9.716, 19.485], [9.818, 4.35, 21.814], [1.725, 9.6, 23.811], [9.055, 7.694, 18.099], [4.526, 6.112, 23.752], [9.882, 0.852, 19.717], [3.156, 9.605, 22.276], [-0.198, 4.18, 19.787], [2.322, 6.062, 18.263], [3.292, 9.581, 20.108], [4.527, 2.611, 23.754], [3.482, 7.823, 18.087], [9.818, 7.852, 21.814], [4.567, 7.857, 21.794], [8.661, 2.771, 20.151], [0.891, 6.023, 19.749], [8.409, 6.108, 22.298], [5.94, 2.366, 20.218], [8.409, 2.608, 22.298], [0.576, 7.853, 23.393], [7.294, 7.86, 22.003], [5.817, 0.86, 23.386], [4.526, 9.609, 23.75], [2.224, 9.542, 17.967], [0.578, 4.352, 23.393], [2.038, 0.852, 21.993], [4.566, 4.355, 21.798], [4.235, 3.236, 15.632], [0.36, 10.128, 16.875], [3.649, 6.099, 20.056], [5.819, 4.359, 23.386], [6.914, 6.059, 16.373], [3.188, 9.728, 16.134], [6.966, 6.11, 23.815], [3.312, 2.727, 20.203], [2.041, 4.355, 21.996], [9.781, 9.608, 23.77], [4.409, 1.001, 19.651], [3.827, 4.692, 17.925], [1.728, 2.601, 23.81], [6.409, 7.423, 18.929], [5.819, 7.86, 23.383], [6.565, 4.592, 19.065], [0.959, 7.768, 17.792], [4.669, 8.049, 19.676], [7.724, 5.999, 18.341], [0.606, 2.396, 19.683], [3.158, 2.604, 22.279], [6.969, 2.611, 23.82], [7.29, 0.861, 22.004], [4.702, 4.108, 19.707], [6.966, 9.611, 23.816], [3.157, 6.107, 22.278], [3.088, 2.757, 17.159], [2.038, 7.855, 21.991], [8.408, 9.61, 22.297], [8.704, 9.45, 20.18], [9.24, 4.531, 18.059], [0.081, 4.993, 15.499], [4.565, 0.858, 21.797], [9.786, 2.602, 23.767], [9.817, 0.848, 21.811], [10.23, 7.823, 19.738], [5.923, 4.164, 15.554], [5.554, 9.896, 19.09], [9.57, 7.754, 13.067], [7.468, 9.389, 18.307], [4.965, 2.344, 18.104], [6.531, 5.825, 12.646], [1.776, 1.812, 15.936], [7.102, 3.192, 16.699], [9.607, 9.835, 12.558], [4.904, 10.404, 14.034], [7.028, 7.644, 15.495], [3.414, 8.112, 14.047], [7.554, 7.315, 13.865], [3.172, 5.758, 12.428], [2.414, 6.289, 15.897], [9.982, 8.463, 16.666], [4.891, 5.728, 14.33], [3.971, 6.904, 15.219], [8.272, 0.89, 18.434], [5.278, 8.203, 15.641], [-0.125, 3.904, 16.818]]}, "run_times": ["melt and quench of 2 cells with the learned potential PET-MAD, 64 runs (164 atoms): 1,967 to 5,320 s each on 4 vCPUs (AMD EPYC, Intel Xeon).", "r²SCAN relaxation, 128 runs (164 atoms): 101 to 835 s each on 16 vCPUs (AMD EPYC, Intel Xeon).", "HSE06 single point, 4 runs (164 atoms): 487 to 615 s each on 16 vCPUs (AMD EPYC)."]}